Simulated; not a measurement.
{"formula": "Ca2SiO4", "space_group": "Pnma", "property": "point defect", "of": {"defect": "interstitial H"}, "method": {"name": "r²SCAN supercell at one k-point, searched from several starting structures in PBEsol, corrected for its size, and set against HSE06's band edges, with the energies of the states that are stable or nearly so from a larger supercell of 280 atoms", "program": "VASP 6.6.1, with our DFT code for the band edges and the permittivity, and pydefect 0.10.1 for the correction", "known_error": "Hydrogen's levels were 0.07 eV from measured ones on average in eight semiconductors, though in wide gaps it came out deep where a shallow state is also seen; formation energies were 0.5 eV off for Schottky and Frenkel pairs, nearly all in halides, and a like calculation of neutral oxygen vacancies was 0.8 eV off; those tests had no larger supercell."}, "notes": ["Charges from +1 to −1 were calculated, in a supercell of 112 atoms whose images lie 12.2 Å apart. There, at one mean-value k-point, away from Γ, VASP relaxed 22 defect structures with PBEsol, and then, with r²SCAN, the best at each charge that the defect held. A relaxation stops, often at its first step in the second functional, once it is predicted to gain under 4 meV more in the first or 8 meV in the second, and that gain is counted. One that runs out of steps may have up to 50 meV left. The size correction (after Kumagai and Oba) uses a static permittivity of 7.2 to 8.1 by axis.", "Only its likeliest places were calculated, so a lower one may have been missed. Only the nearest neighbours are listed, so longer bonds may be left out. HSE06 often makes so wide a gap too narrow, by a few tenths of an eV or, in the widest, by over 2 eV, so levels may lie further from one edge or both than is given, and one just inside the true gap may be missed. The edges' error also passes into the formation energies of charged states, and of those with a shallow or localised carrier.", "The remaining notes are on the crystal's structure and ground state.", "The gap in r²SCAN is typically 20 to 30% too narrow, by our tests."], "values": {"host_band_gap_eV": 5.93, "stable_charges": [1, -1], "transition_levels": [{"charges": "+1/-1", "above_valence_band_eV": 3.73, "below_conduction_band_eV": 2.2}], "formation_energy_with_fermi_level_at_valence_band_top_eV": {"+1": -1.81, "-1": 5.65}, "formation_energy_with_fermi_level_in_mid_gap_eV": 1.15, "growth_for_these_energies": {"favours_the_defect": "most", "chemical_potentials_from_elements_at_0_K_eV": {"H": -0.71}, "in_equilibrium_with": ["H₂ gas at 1000 K and 1 bar"]}}, "structure": {"cell": {"a": 11.206, "b": 6.748, "c": 5.075}, "sites": [["Ca", "4a", 0, 0, 0], ["Ca", "4c", 0.2193, 0.25, 0.4903], ["Si", "4c", 0.4036, 0.25, 0.9272], ["O", "4c", 0.0391, 0.25, 0.7028], ["O", "4c", 0.4073, 0.25, 0.2475], ["O", "8d", 0.1623, 0.5555, 0.297]], "relaxed_in": "r²SCAN", "starting_structure": "a measured one from the Crystallography Open Database"}, "ground_state": {"method": "r²SCAN", "program": "our DFT code", "energy_above_hull_meV_per_atom": 0, "magnetic_order": "none"}, "notes_on_the_results": {"notes": ["Aligned by the mean electrostatic potential, HSE06's valence-band top lies 0.79 eV below r²SCAN's, and its conduction-band bottom 0.34 eV above r²SCAN's, whose gap is 4.80 eV with the supercell's settings. Unless it is said below, a deep level stays put while those edges move, so its depth changes by that edge's shift.", "With r²SCAN, VASP also relaxed the states that are stable or nearly so in a larger supercell, of 280 atoms whose images lie 16.6 Å apart, and corrected them likewise. That changed their energies by 0.00 eV at +1, 0.00 eV at 0 and −0.01 eV at −1. The results include those changes, while the structures and any other state's energy are the first cell's. Counting from the valence-band top, the first cell alone gave (+1/−1) at 3.73 eV.", "The level (+1/−1) takes more than one electron at once (negative U), and there the charge 0 lies 1.08 eV higher.", "At a charge of +1, it has 1 O at 1.01 Å. At a charge of −1, it has 3 Ca at 2.17 Å and 3 O at 2.43 to 2.56 Å.", "With the Fermi level at the valence-band top, the formation energy is 3.00 eV at a charge of 0. By these runs that charge is never stable.", "H₂ is taken as no richer than at 1000 K and 1 bar, and all else is at 0 K. Steam and hydrogen's other gaseous compounds are counted only as solids at 0 K, so in a crystal that hydrogen reduces easily the true formation energy is higher. With the Fermi level less than 1.81 eV above the valence-band top, or less than 0.28 eV below the conduction-band bottom, its energy is below zero, so it would form until it had pushed the Fermi level back."]}, "run_times": {"this_property": ["Our DFT code, r²SCAN single point (28 atoms, 24 k-points): 14 s on 4 vCPUs (AMD EPYC).", "Our DFT code, HSE06 single point with band energies (28 atoms, 18 k-points, bands at 8 k-points): 2.5 min on 16 vCPUs (AMD EPYC).", "Our DFT code, r²SCAN single point with band energies (28 atoms, 64 k-points, bands at 4 k-points): 24 s on 4 vCPUs (AMD EPYC).", "Our DFT code, r²SCAN DFPT Γ-point phonons, permittivity and Born charges with their ground state (28 atoms, 24 k-points, further k-points of its own for the field's response): 63 s on 16 vCPUs (AMD EPYC).", "pydefect, finite-size charge corrections, 23 runs: 2 to 3 s each on 4 vCPUs, summing to 47 s.", "Its runs, timed or not, include those on the perfect crystal, and any on an element, but not those behind its hull of competing phases."]}}